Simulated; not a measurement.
{"formula": "PoO2", "space_group": "Fm-3m", "property": "point defect", "of": {"defect": "Zr on Po's site"}, "method": {"name": "r²SCAN supercell at one k-point, searched from several starting structures in PBEsol, relaxed in VASP, given its energies by single points in our DFT code, corrected for its size, and set against HSE06's band edges", "program": "VASP 6.6.1 for the supercells' structures, with our DFT code for their energies, our DFT code for the band edges and the permittivity, and pydefect 0.10.1 for the correction", "known_error": "Twenty-nine levels of Ti to Cu, nearly all in tetrahedral semiconductors, were 0.2 eV from measured ones on average, but both in gaps of over 3.5 eV were 0.8 too high; formation energies were 0.5 eV off for Schottky and Frenkel pairs, nearly all in halides, and a like calculation of neutral oxygen vacancies was 0.8 eV off; those tests had no 4d or 5d guest. All those tests but the oxygen vacancies' had VASP's energies for the supercells, and not our DFT code's. The cells weren't relaxed again in our DFT code, which would usually change the energies only slightly."}, "notes": ["Charges from +4 to −2 were calculated, in a supercell of 60 atoms whose images lie 10.2 Å apart. There, at one mean-value k-point, away from Γ, VASP relaxed 23 defect structures with PBEsol, and then, with r²SCAN, the best at each charge that the defect held. A relaxation stops, often at its first step in the second functional, once it is predicted to gain under 4 meV more in the first or 8 meV in the second, and that gain is counted. One that runs out of steps may have up to 50 meV left. The size correction (after Kumagai and Oba) uses a static permittivity of over 200.", "The remaining notes are on the crystal's structure and ground state.", "A real form can lie above another if it is made at high pressure or temperature. DFT can also misrank two forms, as r²SCAN puts rutile above anatase, and hcp Co above bcc.", "Nearly all the compounds of Po from which the hull is built are copies of like elements' compounds, so a missing competing phase is likelier than usual.", "Without spin–orbit coupling, the gap in r²SCAN of a compound of Pb, Bi or Po can be far wider than the real one, as it is in PbTe and Bi₂Te₃.", "With spin–orbit coupling a gap in r²SCAN is usually too narrow, so it needn't be nearer the real one than the gap without."], "caution": "Some of these results are doubtful; see the notes after them.", "structure": {"cell": {"a": 5.453}, "sites": [["Po", "4a", 0, 0, 0], ["O", "8c", 0.25, 0.25, 0.25]], "relaxed_in": "r²SCAN", "starting_structure": "a measured one from the Crystallography Open Database"}, "values": {"host_band_gap_eV": 2.58, "stable_charges": [4, 2, 0], "further_charges_may_be_stable": true, "transition_levels": [{"charges": "+4/+2", "above_valence_band_eV": 0.67, "below_conduction_band_eV": 1.92}, {"charges": "+2/0", "above_valence_band_eV": 0.82, "below_conduction_band_eV": 1.77}], "formation_energy_with_fermi_level_at_valence_band_top_eV": {"+4": -2.44, "+3": -1.71, "+2": -1.1, "+1": -0.19, "0": 0.53}, "formation_energy_with_fermi_level_in_mid_gap_eV": 0.53, "growth_for_these_energies": {"favours_the_defect": "most", "chemical_potentials_from_elements_at_0_K_eV": {"Zr": -8.62, "Po": 0.0}, "in_equilibrium_with": ["solid ZrPo₃O₈ (structure by analogy)"]}}, "ground_state": {"method": "r²SCAN", "program": "our DFT code", "energy_above_hull_meV_per_atom": 73, "magnetic_order": "none"}, "notes_on_the_results": {"notes": ["Aligned by the mean electrostatic potential, HSE06's valence-band top lies 0.51 eV below r²SCAN's, and its conduction-band bottom 0.13 eV above r²SCAN's, whose gap is 1.94 eV with the supercell's settings. These values leave out spin–orbit coupling, which narrows the ground state's gap by 0.62 eV. Unless it is said below, a deep level stays put while those edges move, so its depth changes by that edge's shift.", "The formation energies and levels are from single points in our DFT code with r²SCAN, at the same k-point, on the structures that VASP relaxed: the perfect cell's and the defect's at charges of +4, +3, +2, +1 and 0, and also as the trapped hole distorts it. The elements' energies are our DFT code's too, as the chemical potentials are. The structures, the spins, the orbitals that decide which states count and the relaxation that follows a capture are VASP's. So are r²SCAN's own gap and band edges above.", "The level (+4/+2) takes more than one electron at once, but there the charge +3 lies 0.06 eV higher, so near that a negative U isn't shown. The level (+2/0) takes more than one electron at once, but there the charge +1 lies 0.10 eV higher, so near that a negative U isn't shown.", "At a charge of 0, it has 8 O at 2.22 to 2.25 Å, where Po had 8 O at 2.36 Å. At a charge of +2, it has 8 O at 2.13 to 2.44 Å, where Po had 8 O at 2.36 Å, and lies 0.3 Å off the site, and one O atom has moved 1.3 Å off its site, and two O have formed a bond of 1.47 Å. At a charge of +4, it has 8 O at 2.12 to 2.39 Å, where Po had 8 O at 2.36 Å, and lies 0.4 Å off the site, and one O atom has moved 1.5 Å off its site, and two O have formed a bond of 1.44 Å.", "At a charge of +2 the defect can capture an electron from the conduction-band bottom, which frees 1.67 eV. Its luminescence isn't settled, since with the atoms held the charge of +1 didn't stay on the defect, so these numbers are only for information. The atoms then move, by 15.4 amu^½ Å in mass-weighted distance, and give 2.30 eV to phonons, which is more than that, so it gives off no light. Of that relaxation, 0.14 eV is the correction for the cell's size, mostly for the ions' polarisation beyond it. The motion and its forces are only those within the cell. By the forces that set off that motion, the phonons' mean energy is 5 meV, and so the Huang–Rhys factor is 464. The two states' parabolas cross 0.04 eV up, which is the classical barrier to capture without light. Any error in HSE06's gap passes into these energies. This capture is at the level (+2/+1), 0.92 eV above the valence-band top and 1.67 eV below the conduction-band bottom. That isn't among the levels above, since the state at a charge of +1 misses being stable by 0.10 eV where it comes nearest. In that state, with one unpaired electron and 82% of the atoms' spin on five O and one Po, it has 8 O at 2.19 to 2.29 Å, where Po had 8 O at 2.36 Å.", "At a charge of +4 at least one starting structure didn't settle, or rearranged the whole cell, and is left out. Where Zr has a partly filled d or f shell, its levels are less sure, since r²SCAN misplaces such a shell.", "O₂ is taken as no richer than at 1000 K and 1 bar, and all else is at 0 K. With the Fermi level less than 0.61 eV above the valence-band top its energy is below zero, so it would form until it had pushed the Fermi level back.", "An electron that might trap itself beside it wasn't sought. This Zr has no valence electron left to give once the defect's charge is 0, so at +2 and +4 the further holes are on the host's atoms. Only the nearest neighbours are listed, so longer bonds may be left out. In such a compound of Po, HSE06's gap may be too wide as well as too narrow, and the levels' depths err with it. The edges' error also passes into the formation energies of charged states, and of those with a shallow or localised carrier.", "The remaining notes are on the crystal's structure and ground state.", "Its volume ends 9% smaller than in the measured structure from which it began, which is beyond the usual error.", "The crystal lies 73 meV per atom above another structure of this formula, one built by analogy with a form of TeO₂, in space group Pbca."]}, "run_times": {"this_property": ["Our DFT code, r²SCAN single point, 8 runs: from 2 s (3 atoms, 6×6×6 k-mesh) to 1.7 min (60 atoms, 1 k-point, spin-polarised, charged cell) on 4 vCPUs, summing to 7.6 min.", "Our DFT code, HSE06 single point with band energies (3 atoms, 6×6×6 k-mesh, bands at 2 k-points): 9 s on 16 vCPUs (AMD EPYC).", "Our DFT code, r²SCAN single point with band energies, 2 runs (3 atoms, 432 k-points): 2 s (bands at 4 k-points) and 3 s (bands at 30 k-points) on 4 vCPUs.", "Our DFT code, r²SCAN DFPT Γ-point phonons, permittivity and Born charges with their ground state (3 atoms, 6×6×6 k-mesh, 6×6×6 k-mesh for the field's response in a reduced basis, 10×10×10 k-mesh for the sum of the electric susceptibility): 22 s on 4 vCPUs (Intel Xeon 6975P-C).", "Our DFT code, r²SCAN DFPT Γ-point phonons with their ground state (3 atoms, 1,024 k-points): 1.9 min on 4 vCPUs (AMD EPYC 7R43).", "pydefect, finite-size charge corrections, 30 runs: 1 to 3 s each on 4 vCPUs (AMD EPYC), summing to 70 s.", "Its runs, timed or not, include those on the perfect crystal, and any on an element, but not those behind its hull of competing phases."]}}